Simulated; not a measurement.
{"formula": "LiMn4N4", "space_group": "I4/m", "property": "relaxed structure and formation energy", "method": {"name": "r²SCAN", "program": "dft", "known_error": "On magnetic metals in our tests, it missed measured formation enthalpies by 0.08 eV per atom and volumes by 2% on average. Its competing phases and elements may have used any of our builds. Put on one zero, their energies agreed within 0.13 meV per atom in nine of ten, but about one magnetic run in fifty ended in another state."}, "notes": ["A learned potential took the relaxation's first steps, and DFT finished it. No distortion of lower symmetry was looked for, except any that an order of spins or orbitals brings, so the crystal may be unstable against one.", "The hull is built from a list of measured and predicted phases of these elements, in the same method. Most of those were relaxed by a learned potential and then loosely by DFT, which in a few left the potential's cell as it was.", "In our tests the cohesive energies of 22 transition metals missed by 0.4 eV per atom on average, and a compound carries its elements' errors in proportion.", "The states at the Fermi level are averaged over about 0.1 eV.", "The formation energy is relative to bcc Li, antiferromagnetic δ-Mn (lower in r²SCAN than its usual form) and N₂ molecules.", "Our list of phases has no other structure of this formula, so none was compared.", "r²SCAN can give a metal moments that are too large, or that the real one lacks, and can choose the wrong order."], "caution": "Some of these results are doubtful; see the notes after them.", "values": {"formation_energy_eV_per_atom": -0.513, "energy_above_hull_meV_per_atom": 90, "cohesive_energy_eV_per_atom": 4.25, "band_gap_eV": 0.0, "states_at_fermi_level_per_eV_per_atom": 0.34, "unenhanced_sommerfeld_coefficient_mJ_per_K2_per_mol_of_atoms": 0.81, "density_g_per_cm3": 5.0, "volume_Å3_per_atom": 10.43, "magnetic_order": "antiferromagnetic", "kind_of_order_is_decided_in_this_method": true, "net_moment_μB_per_formula_unit": 0.0, "dimensions_of_bonding": 3, "is_polar": false, "nearest_neighbours_Å": {"Mn–N": 1.91, "Li–N": 2.54}, "neighbours": {"Li": "8 N at 2.54 Å [LiN₈ cube]", "Mn": "4 N (2 at 1.91, 1 at 1.93 and 1 at 2.01 Å) and 8 Mn (2 at 2.71, 4 at 2.85 and 2 at 2.99 Å)", "N": "4 Mn (2 at 1.91, 1 at 1.93 and 1 at 2.01 Å) and 2 Li at 2.54 Å"}, "shortest_distances_of_other_pairs_Å": {"Li–Li": 2.99, "Li–Mn": 3.16}, "lowest_mixture_of_other_formulas": [{"formula": "MnN", "space_group": "Fm-3m", "share_of_atoms": 0.571, "formation_energy_eV_per_atom": -0.587, "structure_is_from": "the Materials Project"}, {"formula": "Mn3N2", "space_group": "I4/mmm", "share_of_atoms": 0.238, "formation_energy_eV_per_atom": -0.585, "structure_is_from": "the Materials Project"}, {"formula": "Li7MnN4", "space_group": "P-43n", "share_of_atoms": 0.191, "formation_energy_eV_per_atom": -0.674}], "energy_above_that_mixture_meV_per_atom": 90}, "structure": {"cell": {"a": 7.919, "c": 2.993}, "sites": [["Li", "2a", 0, 0, 0], ["Mn", "8h", 0.173, 0.3704, 0], ["N", "8h", 0.2596, 0.5986, 0]], "relaxed_in": "r²SCAN", "before_relaxation": {"source": "a calculated one, made by putting other elements into a structure from the Materials Project or the Crystallography Open Database and relaxing it with the learned potential PET-OMat", "space_group": "I4/m", "cell": {"a": 7.716, "c": 2.96}, "sites": [["Li", "2a", 0, 0, 0], ["Mn", "8h", 0.188, 0.3646, 0], ["N", "8h", 0.2548, 0.593, 0]]}}, "notes_on_the_results": {"notes": ["Through its 8 N, Li shares faces with 2 Li, edges with 12 Mn, and corners with 8 Mn. Through its 4 N, Mn shares edges with 3 Li and 2 Mn, and corners with 2 Li and 8 Mn (Mn–N–Mn 96 to 175°).", "Without a U, r²SCAN may turn an insulating nitride with moments into a metal: in our tests HSE06 opened a gap of over 0.3 eV in 12 of 40 such metals."]}, "run_times": {"relaxation_and_ground_state": ["The learned potential PET-OMat, first guess at the structure, which DFT may not use (9 atoms): 8 s on 4 vCPUs (AMD EPYC).", "r²SCAN single point, 7 runs (9 atoms): from 9 s (375 k-points, light settings) to 28 s (324 k-points, spin-polarised, light settings) on 4 vCPUs (Intel Xeon), summing to 1.8 min.", "r²SCAN single point, 11 runs (spin-polarised, light settings): from 4 s to 32 s (both of those: 18 atoms, 192 k-points) on 16 vCPUs (Intel Xeon), summing to 2.2 min.", "r²SCAN relaxation, 6 runs (spin-polarised): from 15 s (9 atoms, 1,029 k-points, 4 steps) to 2.1 min (18 atoms, 240 k-points, 18 steps) on 16 vCPUs, summing to 4.8 min.", "r²SCAN relaxation (9 atoms, 648 k-points, spin-polarised, 2 steps): 34 s on 4 vCPUs (Intel Xeon Platinum 8488C).", "r²SCAN single point with band energies (18 atoms, 500 k-points, bands at 178 k-points, spin-polarised): 24 s on 16 vCPUs (Intel Xeon).", "Together these used 2.1 vCPU-hours."]}}